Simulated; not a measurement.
{"formula": "Ge2SiAs3", "space_group": "C2/m", "property": "self-trapping of a carrier as a small polaron", "of": {"carrier": "electron"}, "method": {"name": "r²SCAN+rVV10 supercell at one k-point, searched from several distortions in PBEsol, with the carrier's self-interaction avoided by taking its energy from an orbital of the distorted, neutral cell and its forces from a run with a twentieth of it", "program": "VASP 6.6.1, with our DFT code for the permittivities", "known_error": "In 34 cases in oxides and halides, of which only three were free holes, it agreed with measurement on whether a carrier traps itself."}, "notes": ["A starting distortion around a single atom was calculated for Ge, and for no other element.", "Only a few of the crystal's bonds and sites were distorted, so a trap elsewhere isn't ruled out."], "caution": "The crystal's structure or ground state is in some doubt; see the notes after the results.", "values": {"trapping_energy_eV": 0.0}, "structure": {"cell": {"a": 16.115, "b": 3.741, "c": 9.607, "beta": 104.11}, "sites": [["Ge", "4i", 0.0685, 0, 0.0895], ["Ge", "4i", 0.2598, 0, 0.7049], ["Si", "4i", 0.371, 0, 0.5799], ["As", "4i", 0.0385, 0, 0.3313], ["As", "4i", 0.3406, 0, 0.3256], ["As", "4i", 0.3428, 0, 0.9547]], "relaxed_in": "r²SCAN+rVV10", "starting_structure": "a calculated one, made by putting other elements into a structure from the Materials Project or the Crystallography Open Database and relaxing it with the learned potential PET-OMat"}, "ground_state": {"method": "r²SCAN+rVV10", "program": "our DFT code", "energy_above_hull_meV_per_atom": 4, "magnetic_order": "none"}, "notes_on_the_results": {"notes": ["The supercell has 48 atoms, and its images lie 9.8 Å apart. In that cell, at one mean-value k-point, away from Γ, VASP relaxed five starting distortions with PBEsol, in which none bound the electron, and then the likeliest of them with r²SCAN+rVV10. In r²SCAN+rVV10, at that k-point, the undistorted cell's lowest empty orbital is 48% on As, 38% on Ge and 15% on Si, counting only what lies within spheres about the atoms, which would miss much of it if it is s-like.", "No self-trapped electron was found. From the likeliest starting structure it spread too far to count as localised in both functionals, even when the forces that it exerts on the atoms were artificially increased. So the trapping energy is given as 0. A large polaron, wider than the cell, isn't ruled out.", "The remaining notes are on the crystal's structure and ground state.", "At its size, the gap in r²SCAN+rVV10 is typically 20 to 40% too narrow, by our tests, and can be under half the real one."]}, "run_times": {"this_property": ["Our DFT code, r²SCAN single point, 2 runs (12 atoms): 9 s (36 k-points) and 20 s (144 k-points) on 4 vCPUs (AMD EPYC).", "Our DFT code, r²SCAN single point with band energies (12 atoms, 96 k-points, bands at 140 k-points): 13 s on 16 vCPUs (AMD EPYC).", "Our DFT code, r²SCAN single point with band energies, 2 runs (12 atoms, 96 k-points): 17 s (bands at 14 k-points) and 18 s (bands at 15 k-points) on 4 vCPUs (AMD EPYC).", "Our DFT code, r²SCAN DFPT Γ-point phonons, permittivity and Born charges with their ground state (12 atoms, 96 k-points, 432-point k-mesh for the density and further k-points of its own for the field's response): 5.2 min on 16 vCPUs (Intel Xeon)."]}}